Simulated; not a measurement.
{"formula": "AlSb", "space_group": "F-43m", "property": "point defect", "of": {"defect": "O on Sb's site"}, "method": {"name": "HSE06 supercell at one k-point, with the atoms relaxed from where r²SCAN+rVV10 left them after a search in PBEsol, and corrected for its size, with r²SCAN+rVV10's changes of energy in a larger supercell of 128 atoms", "program": "VASP 6.6.1, with our DFT code for the band gap and the permittivities, and pydefect 0.10.1 for the correction", "known_error": "Twenty donors' levels were 0.13 eV from measured ones on average, but the eight deeper than 0.1 eV were 0.3 off and the worst 1.2; those tests had no larger supercell and no relaxation in the hybrid."}, "notes": ["Charges from +1 to −3 were calculated, in a supercell of 54 atoms whose images lie 13.1 Å apart. There, at one mean-value k-point, away from Γ, VASP relaxed 16 defect structures with PBEsol, and then, with r²SCAN+rVV10, the best at each charge that the defect held. A relaxation stops, often at its first step in the second functional, once it is predicted to gain under 4 meV more in the first or 8 meV in the second, and that gain is counted. One that runs out of steps may have up to 50 meV left. The size correction (after Kumagai and Oba) uses a static permittivity of 11.4.", "Only the nearest neighbours are listed, so longer bonds may be left out.", "The remaining notes are on the crystal's structure and ground state.", "The gap in r²SCAN+rVV10 is typically 20 to 30% too narrow, by our tests.", "With spin–orbit coupling a gap in r²SCAN+rVV10 is usually too narrow, so it needn't be nearer the real one than the gap without."], "caution": "Some of these results are doubtful; see the notes after them.", "structure": {"cell": {"a": 6.158}, "sites": [["Al", "4a", 0, 0, 0], ["Sb", "4c", 0.25, 0.25, 0.25]], "relaxed_in": "r²SCAN+rVV10", "starting_structure": "a measured one from the Crystallography Open Database"}, "values": {"host_band_gap_eV": 1.76, "stable_charges": [1, -1], "further_charges_may_be_stable": true, "transition_levels": [{"charges": "+1/-1", "above_valence_band_eV": 0.81, "below_conduction_band_eV": 0.96}]}, "ground_state": {"method": "r²SCAN+rVV10", "program": "our DFT code", "energy_above_hull_meV_per_atom": 0, "magnetic_order": "none"}, "notes_on_the_results": {"notes": ["VASP then relaxed the perfect cell and five of the defect's structures in HSE06, on the same lattice but without dispersion forces. The perfect cell's atoms hardly moved. The valence-band top is the perfect cell's highest level, moved by r²SCAN's step from its k-point to the true top, and the gap of 1.8 eV is HSE06's by our DFT code. These values leave out spin–orbit coupling, which narrows the ground state's gap by 0.21 eV.", "With r²SCAN+rVV10, VASP also relaxed the states that are stable or nearly so in a larger supercell, of 128 atoms whose images lie 17.4 Å apart, and corrected them likewise. That changed their energies by −0.19 eV at +1, −0.17 eV at 0, −0.25 eV at −1, −0.03 eV at −2 and +0.21 eV at −3. HSE06 wasn't run in that cell, and its energies at those charges are given the same changes. A still larger cell might move a level by up to as much again, either way.", "As the Fermi level rises through the gap, the defect's charge goes from +1 to −1. (+1/−1) lies 0.81 eV above the valence-band top and 0.96 eV below the conduction-band bottom. It takes more than one electron at once, but there the charge 0 lies 0.04 eV higher, so near that a negative U isn't shown.", "Counting from the valence-band top, the study from r²SCAN+rVV10's energies, in the same gap, has (+1/−1) at 0.63 eV; (−1/−2) at 1.71 eV. Not all of that study's levels are settled.", "At a charge of +1, it has 3 Al at 1.95 Å, where Sb had 4 Al at 2.67 Å, and lies 0.7 Å off the site, and one Al atom has moved 0.8 Å away from the defect's site. At a charge of −1, it has 3 Al at 1.88 to 1.97 Å, where Sb had 4 Al at 2.67 Å, and lies 0.9 Å off the site, and one Al atom has moved 1.2 Å towards the defect's site.", "At a charge of −3 it can rearrange, but the best such structure that was found misses being stable by 0.40 eV where it comes nearest: it has 3 Al at 1.83 to 1.94 Å, where Sb had 4 Al at 2.67 Å, and lies 1.0 Å off the site, and one Al atom has moved 1.4 Å towards the defect's site.", "The defect's own relaxation in HSE06 gained 0.01 eV at +1, 0.01 eV at 0, 0.01 eV at −1, 0.01 eV at −2 and 0.01 eV at −3.", "The following capture's numbers are only for information, and aren't settled, since one of its two states isn't counted as stable. At a charge of +1 the defect can capture an electron from the conduction-band bottom, which frees 0.91 eV. The atoms then move, by 3.4 amu^½ Å in mass-weighted distance, and give 0.27 eV to phonons, so the emission peaks at 0.65 eV. By the forces that set off that motion, the phonons' mean energy is 21 meV, and so the Huang–Rhys factor is 12. That makes the band 0.18 eV wide at half its height in the cold, and 0.28 eV at 300 K. The two states' parabolas cross 0.39 eV up, which is the classical barrier to capture without light. Any error in HSE06's gap passes into these energies. This capture is at the level (+1/0), 0.85 eV above the valence-band top and 0.91 eV below the conduction-band bottom. That isn't among the levels above, since the state at a charge of 0 misses being stable by 0.04 eV where it comes nearest. In that state, with one unpaired electron and 32% of the atoms' spin on one Al, it has 3 Al at 1.93 Å, where Sb had 4 Al at 2.67 Å, and lies 0.7 Å off the site."]}, "run_times": {"this_property": ["Our DFT code, r²SCAN single point, 2 runs (2 atoms): 2 s (6×6×6 k-mesh) and 2 s (9×9×9 k-mesh) on 4 vCPUs (AMD EPYC).", "Our DFT code, r²SCAN single point with band energies, 3 runs (2 atoms): from 2 s (6×6×6 k-mesh, bands at 46 k-points) to 3 s (6×6×6 k-mesh, bands at 19 k-points) on 4 vCPUs (AMD EPYC), summing to 7 s.", "Our DFT code, HSE06 single point with band energies (2 atoms, 6×6×6 k-mesh, bands at 3 k-points): 6 s on 16 vCPUs (AMD EPYC).", "Our DFT code, r²SCAN DFPT Γ-point phonons, permittivity and Born charges with their ground state (2 atoms, 6×6×6 k-mesh, 11×11×11 k-mesh for the density and further k-points of its own for the field's response): 11 s on 4 vCPUs (AMD EPYC).", "pydefect, finite-size charge corrections, 26 runs: 1 to 3 s each on 4 vCPUs, summing to 57 s.", "Its runs, timed or not, include those on the perfect crystal, and the semilocal search for the defect's structures."]}}